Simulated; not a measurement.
{"formula": "C12H8Cl5NO", "space_group": "P-1", "property": "band gap", "method": {"name": "HSE06, without phonons or spin–orbit coupling, but for the values that name the coupling", "program": "dft", "known_error": "In our tests on crystals of molecules or rare-gas atoms, HSE06's gap was 2 to 4.6 eV narrower than our G₀W₀'s and 3.8 narrower than one measured band gap, though 0.3 above one edge of absorption."}, "notes": ["Coordinates of k are in the reciprocal axes of the conventional cell."], "structure": {"cell": {"a": 6.791, "b": 9.251, "c": 11.612, "alpha": 99.45, "beta": 104.98, "gamma": 105.15}, "sites": [["C", "2i", 0.0611, 0.324, 0.0483], ["C", "2i", 0.0898, 0.9019, 0.164], ["C", "2i", 0.1139, 0.1286, 0.9193], ["C", "2i", 0.1429, 0.7003, 0.0297], ["C", "2i", 0.2133, 0.4165, 0.4773], ["C", "2i", 0.2199, 0.8168, 0.1379], ["C", "2i", 0.2597, 0.0394, 0.8959], ["C", "2i", 0.2598, 0.3747, 0.5891], ["C", "2i", 0.2588, 0.5731, 0.4778], ["C", "2i", 0.3511, 0.4888, 0.6997], ["C", "2i", 0.3519, 0.6861, 0.5886], ["C", "2i", 0.402, 0.6471, 0.7025], ["H", "2i", 0.1289, 0.4129, 0.134], ["H", "2i", 0.1451, 0.9917, 0.2485], ["H", "2i", 0.2066, 0.9239, 0.911], ["H", "2i", 0.2385, 0.6306, 0.0052], ["H", "2i", 0.2596, 0.0237, 0.8007], ["H", "2i", 0.3794, 0.8406, 0.2014], ["H", "2i", 0.3919, 0.2565, 0.1249], ["H", "2i", 0.4234, 0.0972, 0.9573], ["O", "2i", 0.4859, 0.7584, 0.8049], ["N", "2i", 0.1857, 0.24, 0.0242], ["Cl", "2i", 0.0977, 0.2773, 0.3408], ["Cl", "2i", 0.2012, 0.6273, 0.3417], ["Cl", "2i", 0.2005, 0.183, 0.59], ["Cl", "2i", 0.3936, 0.4374, 0.8378], ["Cl", "2i", 0.4089, 0.8783, 0.5895]], "relaxed_in": "r²SCAN+rVV10", "starting_structure": "a measured one from the Crystallography Open Database"}, "values": {"band_gap_eV": 4.17, "gap_type": "indirect", "valence_top_at": "zone-boundary point k = (0, 0.5, −0.5)", "conduction_bottom_at": "zone-boundary point k = (0.5, −0.5, 0)", "least_direct_gap_eV": 4.28, "least_direct_gap_at": "zone-boundary point k = (0, 0.5, −0.5)", "band_gap_with_spin_orbit_eV": 4.17}, "ground_state": {"method": "r²SCAN+rVV10", "program": "dft", "energy_above_hull_meV_per_atom": 266, "band_gap_eV": 3.31, "magnetic_order": "none"}, "notes_on_the_results": {"notes": ["Spin–orbit coupling doesn't change the gap in r²SCAN on this structure, and so is taken not to change HSE06's."]}, "run_times": {"this_property": ["HSE06 single point with band energies (54 atoms, 12 k-points, bands at 7 k-points): 41 s on 32 vCPUs (Intel Xeon).", "r²SCAN single point, 2 runs (54 atoms): 7 s (18 k-points) and 15 s (72 k-points) on 16 vCPUs.", "r²SCAN single point with band energies, 2 runs (54 atoms, 18 k-points): 28 s (bands at 45 k-points) and 47 s (bands at 95 k-points) on 16 vCPUs (Intel Xeon).", "r²SCAN+SOC single point with band energies (54 atoms, 18 k-points, with a search for the band edges over many further k-points): 46 s on 16 vCPUs (Intel Xeon).", "Together these used 60 vCPU-minutes.", "Of these, the runs added for a study of the band edges with spin–orbit coupling (methods run: r²SCAN, r²SCAN+SOC) used 38 vCPU-minutes.", "A calculation may also rest on runs that weren't added for it."]}}